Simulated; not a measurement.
{"material": "amorphous Si₀.₆Al₀.₄O₁.₈ on monolayer WSe₂", "family": "amorphous insulators on monolayer channels", "design": {"channel": "WSe2", "host": "Si", "guest": "Al", "share": 0.4, "nitrogen": 0}, "what": "one periodic stack of amorphous Si₀.₆Al₀.₄O₁.₈ and monolayer WSe₂, with two interfaces", "formula": "Al20W12H8O94Se24Si30", "method": "A stack is periodic, with one perfect trigonal prismatic sheet of 12 formula units between the two faces of a film of the insulator. The film was melted and quenched alone by the learned potential PET-MAD, with every mass set to 25 u, and four hydrogens on each face, which extra anions balance (two H₂O in an oxide). Restraints kept it within 21 Å, the anions apart, and each hydrogen on an anion near its face. That potential, with D3's dispersion, laid the sheet on the film and set the stack's height. Then r²SCAN+rVV10 relaxed its atoms for up to about eight steps at Γ, and r²SCAN at one other k-point lined up the sheet and the film's middle by the potentials at their atoms. The insulator's edges are medians over 6 cells of the glass alone, which PET-MAD quenched and r²SCAN relaxed. They are from PBE0 with 1/ε∞ of exact exchange, in one snapshot of PET-MAD's zero-point and 300 K vibrations. The sheet is cut from the 2H crystal, as r²SCAN+rVV10 relaxes that. Its edges are the free sheet's in HSE06, each moved as spin–orbit coupling moves r²SCAN's. The code is our DFT code, but for the crystal, the spin–orbit shifts and the glass's ε∞, which are VASP's.", "check_against_measurements": {"summary": "This method failed its check, against 20 barriers for holes by photoemission on MoS₂ and WS₂ of one or more layers. A change of insulator was 1.31 eV off (root mean square), where 0.5 was allowed and predicting no change gives 1.28. The values were 1.0 eV off, and the worst, one each of TiO₂ and ZnO, 2.5 eV. Three changes of channel on silica were 0.95 eV off, against 0.57. Six conduction edges by internal photoemission were from 0.4 eV too low to 1.4 eV too high. These figures are from before hydrogen was tethered to the anions in the melt. The channel's gap, which the barrier for electrons subtracts, is unchecked, as are the density, the permittivity and the bonds.", "properties": {}}, "caveats": ["The barriers rest on the dipoles of the film's faces, which the potential and the assumed amount of hydrogen set, and the standard errors leave that out. The potential feels no long-range field, and nothing keeps a film unpolarised. So a stack's barriers are for the film's middle, between faces whose own can differ by 2 eV. An insulator that is grown on a sheet may meet it quite differently, and its screening of the sheet's gap isn't included.", "A stack has a gap if r²SCAN gives it over 0.3 eV at its one k-point. The others are averaged in, and the mean is unsound if they are the majority.", "By our own rule, a cell is partly crystallised if its cations' strongest Bragg peak is over half a perfect crystal's. Glassy ones have 0.15 to 0.4 of it, and some lie between.", "The hybrid's gaps of these glasses can miss those of real films by about 2 eV either way. Silica's is 9.9 eV against a measured 8.9 (Afanas'ev and Stesmans, 2000).", "The quick quench leaves defects in some films, such as molecules of water, or silicon with under four anions."], "against_photoemission": "This very pair wasn't compared. In the check's SiO₂ on multilayer WSe₂, the insulator's conduction edge over the channel's valence edge is 0.41 eV below one group's measured value. This design may miss by another amount.", "this_stack": {"electron_barrier_ev": 2.134, "hole_barrier_ev": 4.809, "r2scan_gap_at_one_k_point_ev": 2.295}, "mean_of_all_stacks": {"electron_barrier_ev": 1.745, "hole_barrier_ev": 5.201, "percent_with_a_gap": 100.0}, "partly_crystallised": false, "strongest_bragg_peak_of_the_cations": 0.343, "closest_pair_across_without_hydrogen": {"atoms": "Se–O", "angstrom": 3.03}, "hydrogens_on_no_anion": 0, "oxygens_with_two_or_more_hydrogens": 0, "silicons_with_under_four_anions": 0, "quench_ps": 14.1, "structure_from_learned_potential": {"lattice_angstrom": [[11.424, 0.0, 0.0], [-5.712, 9.894, 0.0], [0.0, 0.0, 29.253]], "sites_fractional": [["W", 0.1702, 0.6648, 0.0578], ["Se", 0.838, 0.3331, 0.0012], ["Se", 0.836, 0.3306, 0.115], ["W", 0.3363, 0.998, 0.0571], ["Se", 0.0035, 0.6655, 0.0013], ["Se", 0.005, 0.6663, 0.1152], ["W", 0.1692, 0.1648, 0.0581], ["Se", 0.8371, 0.8318, 0.0014], ["Se", 0.8374, 0.833, 0.1153], ["W", 0.3361, 0.4982, 0.0583], ["Se", 0.0034, 0.1655, 0.0012], ["Se", 0.0032, 0.1656, 0.115], ["W", 0.5038, 0.8323, 0.0575], ["Se", 0.1704, 0.4982, 0.0011], ["Se", 0.1706, 0.4992, 0.1153], ["W", 0.5037, 0.3325, 0.0575], ["Se", 0.1692, 0.9986, 0.0009], ["Se", 0.1718, 0.9991, 0.1146], ["W", 0.6716, 0.666, 0.0585], ["Se", 0.3359, 0.3316, 0.0015], ["Se", 0.337, 0.3316, 0.1149], ["W", 0.837, 0.9988, 0.0581], ["Se", 0.5041, 0.6651, 0.0018], ["Se", 0.5036, 0.666, 0.1148], ["W", 0.6707, 0.1655, 0.0575], ["Se", 0.3366, 0.8312, 0.0005], ["Se", 0.3373, 0.8321, 0.1138], ["W", 0.8383, 0.4991, 0.0585], ["Se", 0.504, 0.1659, 0.0005], ["Se", 0.5026, 0.165, 0.1133], ["W", 0.0038, 0.8325, 0.0582], ["Se", 0.6727, 0.4998, 0.0019], ["Se", 0.6698, 0.498, 0.115], ["W", 0.0039, 0.3324, 0.0582], ["Se", 0.6711, 0.9988, 0.0008], ["Se", 0.6695, 0.9988, 0.1144], ["O", 0.1184, 0.2774, 0.4396], ["O", 0.3159, 0.326, 0.6591], ["O", 0.9893, 0.0724, 0.226], ["Al", 0.0229, 0.6667, 0.3881], ["O", 0.7798, 0.2517, 0.401], ["O", 0.746, 0.0888, 0.6074], ["O", 0.5006, 0.5042, 0.5801], ["O", 0.3556, 0.4529, 0.5007], ["O", 0.4396, 0.4235, 0.4159], ["O", 0.2569, 0.7015, 0.7181], ["Al", 0.4886, 0.1993, 0.6187], ["Al", 0.9119, 0.3982, 0.3832], ["O", 0.9882, 0.5273, 0.4273], ["O", 0.3673, 0.6254, 0.5582], ["Al", 0.1478, 0.1011, 0.7312], ["O", 0.6557, 0.5011, 0.3683], ["O", 0.6143, 0.3592, 0.6007], ["O", 0.69, 0.7824, 0.3486], ["Si", 0.6357, 0.507, 0.5989], ["O", 0.4767, 0.0948, 0.275], ["O", 0.6142, 0.9756, 0.5329], ["Al", 0.88, 0.8244, 0.763], ["O", 0.5541, 0.2133, 0.7693], ["O", 0.6696, 0.9669, 0.3953], ["O", 0.2575, 0.5649, 0.3372], ["O", 0.9363, 0.351, 0.6062], ["Si", 0.0668, 0.2481, 0.3846], ["O", 0.3649, 0.979, 0.7364], ["Si", 0.755, 0.5079, 0.3271], ["O", 0.0469, 0.4072, 0.4947], ["Al", 0.3897, 0.8472, 0.7462], ["O", 0.0349, 0.925, 0.7358], ["O", 0.7589, 0.8671, 0.771], ["Si", 0.1748, 0.802, 0.5308], ["O", 0.0261, 0.5648, 0.6734], ["O", 0.4741, 0.2072, 0.6815], ["Al", 0.4567, 0.4198, 0.8644], ["Si", 0.1056, 0.5444, 0.4654], ["O", 0.9402, 0.7522, 0.3992], ["O", 0.4987, 0.6647, 0.7831], ["Si", 0.9218, 0.8313, 0.4413], ["O", 0.6288, 0.4698, 0.4953], ["O", 0.5931, 0.0915, 0.4582], ["O", 0.333, 0.425, 0.7435], ["O", 0.624, 0.7063, 0.7044], ["O", 0.3362, 0.4529, 0.8382], ["Al", 0.1654, 0.6173, 0.7707], ["Si", 0.2824, 0.6531, 0.3837], ["Al", 0.0652, 0.8885, 0.6751], ["O", 0.6282, 0.1463, 0.202], ["O", 0.324, 0.1871, 0.7444], ["O", 0.7645, 0.233, 0.5315], ["Al", 0.5099, 0.3494, 0.4598], ["Si", 0.4929, 0.0305, 0.229], ["O", 0.028, 0.3546, 0.366], ["O", 0.4985, 0.2864, 0.8593], ["O", 0.9268, 0.8098, 0.6425], ["O", 0.1433, 0.6819, 0.4925], ["O", 0.6684, 0.7855, 0.26], ["O", 0.4297, 0.2892, 0.333], ["Si", 0.3411, 0.5271, 0.301], ["O", 0.8512, 0.7222, 0.4839], ["Si", 0.5847, 0.8361, 0.3626], ["O", 0.07, 0.8897, 0.2289], ["Si", 0.4382, 0.1374, 0.7324], ["Al", 0.0418, 0.436, 0.6499], ["O", 0.1758, 0.0902, 0.285], ["O", 0.9137, 0.9, 0.2954], ["O", 0.8297, 0.1047, 0.4685], ["O", 0.1408, 0.4575, 0.7739], ["Al", 0.2935, 0.3562, 0.4526], ["O", 0.3274, 0.1575, 0.5994], ["O", 0.4628, 0.5318, 0.3326], ["O", 0.3007, 0.814, 0.5607], ["O", 0.5987, 0.6743, 0.513], ["O", 0.4461, 0.7416, 0.3904], ["Si", 0.174, 0.6964, 0.6708], ["O", 0.2664, 0.3792, 0.2785], ["Si", 0.0196, 0.0896, 0.5605], ["O", 0.5168, 0.8992, 0.2295], ["O", 0.1942, 0.2522, 0.3622], ["Si", 0.6113, 0.7853, 0.7486], ["Si", 0.3556, 0.7335, 0.5895], ["O", 0.8117, 0.6587, 0.7356], ["Si", 0.1591, 0.3637, 0.7377], ["O", 0.0928, 0.2063, 0.7498], ["Si", 0.6784, 0.6002, 0.7002], ["O", 0.2452, 0.6498, 0.6306], ["Al", 0.9234, 0.7834, 0.5847], ["Al", 0.8754, 0.5963, 0.7845], ["Si", 0.5334, 0.8009, 0.2651], ["O", 0.1068, 0.1478, 0.5132], ["O", 0.8998, 0.7521, 0.8144], ["O", 0.1041, 0.1733, 0.6043], ["O", 0.2276, 0.9503, 0.5103], ["O", 0.8999, 0.5295, 0.3496], ["Al", 0.0132, 0.2397, 0.4907], ["O", 0.0394, 0.6489, 0.7769], ["Si", 0.8108, 0.011, 0.42], ["O", 0.6933, 0.5809, 0.6471], ["O", 0.5406, 0.8704, 0.3143], ["Si", 0.7108, 0.6254, 0.5092], ["O", 0.2311, 0.5633, 0.4317], ["O", 0.1932, 0.7267, 0.3784], ["Si", 0.5902, 0.9935, 0.5881], ["O", 0.1161, 0.3787, 0.6869], ["O", 0.3153, 0.7533, 0.7995], ["Si", 0.6206, 0.182, 0.411], ["O", 0.9355, 0.0991, 0.387], ["O", 0.9394, 0.1746, 0.5485], ["O", 0.4056, 0.647, 0.2628], ["Al", 0.5357, 0.2081, 0.3192], ["O", 0.6853, 0.3613, 0.3036], ["O", 0.3571, 0.9842, 0.1982], ["O", 0.7695, 0.45, 0.8103], ["O", 0.1808, 0.8367, 0.6657], ["O", 0.7614, 0.6262, 0.5645], ["Si", 0.6923, 0.0998, 0.4977], ["Si", 0.495, 0.4348, 0.3633], ["Al", 0.1943, 0.0656, 0.4849], ["Si", 0.7614, 0.7745, 0.301], ["O", 0.1592, 0.0704, 0.6718], ["Si", 0.2339, 0.1874, 0.6312], ["O", 0.5168, 0.0758, 0.5991], ["Si", 0.0371, 0.99, 0.2601], ["Al", 0.4106, 0.3382, 0.706], ["O", 0.0448, 0.7522, 0.5628], ["O", 0.5355, 0.1145, 0.3657], ["O", 0.9342, 0.9314, 0.5612], ["O", 0.062, 0.966, 0.4492], ["Si", 0.4193, 0.5034, 0.7906], ["O", 0.5493, 0.8787, 0.7371], ["Al", 0.6023, 0.3485, 0.8047], ["O", 0.3338, 0.2249, 0.4683], ["O", 0.5046, 0.842, 0.6095], ["O", 0.5315, 0.4592, 0.8062], ["O", 0.5889, 0.2966, 0.4255], ["O", 0.8072, 0.8754, 0.4351], ["Si", 0.4541, 0.5631, 0.5369], ["O", 0.7764, 0.6383, 0.2973], ["Si", 0.843, 0.221, 0.577], ["Al", 0.2608, 0.2455, 0.31], ["O", 0.5232, 0.499, 0.9144], ["O", 0.5728, 0.4555, 0.7205], ["H", 0.0339, 0.1685, 0.231], ["H", 0.2742, 0.9613, 0.2143], ["H", 0.662, 0.2342, 0.2154], ["H", 0.9979, 0.8219, 0.2108], ["H", 0.3741, 0.73, 0.8159], ["H", 0.9857, 0.792, 0.8298], ["H", 0.5112, 0.2395, 0.8843], ["H", 0.5018, 0.5642, 0.9264]]}, "structure_after_r2scan": {"lattice_angstrom": [[11.424, 0.0, 0.0], [-5.712, 9.894, 0.0], [0.0, 0.0, 29.253]], "sites_fractional": [["W", 0.1911, 0.6774, 0.0526], ["Se", 0.8574, 0.3448, 0.996], ["Se", 0.8563, 0.343, 0.1105], ["W", 0.3564, 0.0103, 0.0523], ["Se", 0.0234, 0.6772, 0.9961], ["Se", 0.025, 0.6784, 0.1101], ["W", 0.1904, 0.1775, 0.0528], ["Se", 0.8571, 0.8444, 0.9959], ["Se", 0.8574, 0.8445, 0.1104], ["W", 0.3565, 0.5105, 0.0528], ["Se", 0.0233, 0.1775, 0.996], ["Se", 0.0242, 0.1777, 0.1102], ["W", 0.5242, 0.8456, 0.0528], ["Se", 0.19, 0.5103, 0.9956], ["Se", 0.1907, 0.5112, 0.1101], ["W", 0.5242, 0.3453, 0.0524], ["Se", 0.1895, 0.0106, 0.9955], ["Se", 0.1912, 0.0113, 0.1098], ["W", 0.6915, 0.6775, 0.0531], ["Se", 0.3566, 0.3441, 0.9956], ["Se", 0.3574, 0.3443, 0.1098], ["W", 0.8569, 0.0108, 0.0531], ["Se", 0.5243, 0.6789, 0.9968], ["Se", 0.5238, 0.6781, 0.1099], ["W", 0.6906, 0.1777, 0.0528], ["Se", 0.3572, 0.8439, 0.9953], ["Se", 0.357, 0.8441, 0.1095], ["W", 0.8573, 0.5105, 0.0534], ["Se", 0.5242, 0.1782, 0.9953], ["Se", 0.5222, 0.1776, 0.109], ["W", 0.0238, 0.8448, 0.0529], ["Se", 0.693, 0.5116, 0.9961], ["Se", 0.69, 0.5103, 0.1103], ["W", 0.0238, 0.3445, 0.0531], ["Se", 0.6912, 0.0115, 0.9958], ["Se", 0.6903, 0.0113, 0.1102], ["O", 0.1142, 0.2737, 0.4412], ["O", 0.3059, 0.3212, 0.6608], ["O", 0.9728, 0.0453, 0.2258], ["Al", 0.0193, 0.6634, 0.3896], ["O", 0.7751, 0.2483, 0.4016], ["O", 0.7394, 0.0852, 0.6082], ["O", 0.4966, 0.4991, 0.5816], ["O", 0.3518, 0.4492, 0.5021], ["O", 0.4349, 0.418, 0.4172], ["O", 0.2466, 0.6972, 0.7201], ["Al", 0.4823, 0.1945, 0.6207], ["Al", 0.9076, 0.3949, 0.3842], ["O", 0.984, 0.5232, 0.4287], ["O", 0.3627, 0.6197, 0.5604], ["Al", 0.1391, 0.0969, 0.7327], ["O", 0.6525, 0.498, 0.3706], ["O", 0.6094, 0.3536, 0.6022], ["O", 0.6885, 0.781, 0.3508], ["Si", 0.632, 0.502, 0.5999], ["O", 0.4802, 0.0966, 0.274], ["O", 0.6083, 0.9721, 0.5336], ["Al", 0.8708, 0.8211, 0.764], ["O", 0.5423, 0.2099, 0.7724], ["O", 0.6662, 0.9647, 0.3968], ["O", 0.255, 0.5625, 0.3397], ["O", 0.9279, 0.3463, 0.6072], ["Si", 0.0634, 0.2447, 0.386], ["O", 0.3561, 0.9757, 0.7387], ["Si", 0.7515, 0.5055, 0.3291], ["O", 0.043, 0.4041, 0.4964], ["Al", 0.3805, 0.843, 0.7478], ["O", 0.0269, 0.9206, 0.7373], ["O", 0.7522, 0.8684, 0.7695], ["Si", 0.1703, 0.798, 0.5324], ["O", 0.0192, 0.5628, 0.6734], ["O", 0.4682, 0.203, 0.6833], ["Al", 0.4613, 0.4346, 0.866], ["Si", 0.1012, 0.5412, 0.4668], ["O", 0.9358, 0.748, 0.4009], ["O", 0.4949, 0.6634, 0.7816], ["Si", 0.9173, 0.8276, 0.4429], ["O", 0.6234, 0.4657, 0.4967], ["O", 0.5881, 0.0867, 0.4586], ["O", 0.3228, 0.4217, 0.7451], ["O", 0.6194, 0.7067, 0.7028], ["O", 0.3364, 0.4621, 0.8401], ["Al", 0.1543, 0.613, 0.7725], ["Si", 0.2799, 0.6512, 0.3858], ["Al", 0.0589, 0.8841, 0.6768], ["O", 0.6301, 0.1379, 0.2], ["O", 0.3155, 0.1846, 0.7453], ["O", 0.7584, 0.2292, 0.532], ["Al", 0.5049, 0.3446, 0.4611], ["Si", 0.4942, 0.0296, 0.228], ["O", 0.025, 0.3519, 0.3681], ["O", 0.4938, 0.2941, 0.8638], ["O", 0.9214, 0.8059, 0.6439], ["O", 0.1375, 0.6785, 0.4939], ["O", 0.666, 0.7834, 0.2623], ["O", 0.4267, 0.2875, 0.334], ["Si", 0.3398, 0.5265, 0.3033], ["O", 0.8467, 0.7185, 0.4855], ["Si", 0.5816, 0.8331, 0.3643], ["O", 0.0764, 0.8791, 0.2347], ["Si", 0.4299, 0.1344, 0.7343], ["Al", 0.0285, 0.4287, 0.6521], ["O", 0.1718, 0.09, 0.2849], ["O", 0.9127, 0.8947, 0.2976], ["O", 0.8256, 0.1021, 0.4696], ["O", 0.13, 0.4532, 0.7759], ["Al", 0.2892, 0.3523, 0.4539], ["O", 0.3217, 0.1543, 0.6012], ["O", 0.4619, 0.5323, 0.3351], ["O", 0.2964, 0.8087, 0.5618], ["O", 0.5947, 0.6708, 0.515], ["O", 0.4437, 0.7391, 0.3926], ["Si", 0.1682, 0.6932, 0.6718], ["O", 0.2652, 0.379, 0.2811], ["Si", 0.013, 0.0848, 0.5616], ["O", 0.5152, 0.8968, 0.2309], ["O", 0.1908, 0.2482, 0.3638], ["Si", 0.6044, 0.7844, 0.7472], ["Si", 0.3523, 0.7298, 0.591], ["O", 0.8025, 0.6553, 0.7368], ["Si", 0.1494, 0.3601, 0.7397], ["O", 0.0847, 0.2025, 0.7514], ["Si", 0.6715, 0.5983, 0.7006], ["O", 0.2449, 0.6505, 0.6328], ["Al", 0.9182, 0.7789, 0.5862], ["Al", 0.8637, 0.5912, 0.7864], ["Si", 0.5316, 0.8, 0.2668], ["O", 0.1012, 0.1434, 0.5146], ["O", 0.8789, 0.7425, 0.8154], ["O", 0.097, 0.168, 0.6056], ["O", 0.2231, 0.9468, 0.5123], ["O", 0.8969, 0.5273, 0.3513], ["Al", 0.009, 0.2369, 0.4919], ["O", 0.0268, 0.6426, 0.7773], ["Si", 0.8071, 0.0078, 0.4212], ["O", 0.6906, 0.5766, 0.6479], ["O", 0.5381, 0.8684, 0.3163], ["Si", 0.7062, 0.6212, 0.5105], ["O", 0.2279, 0.5606, 0.4338], ["O", 0.19, 0.7241, 0.3809], ["Si", 0.5841, 0.9899, 0.5887], ["O", 0.1054, 0.3748, 0.6889], ["O", 0.3048, 0.7492, 0.8007], ["Si", 0.6157, 0.1782, 0.4114], ["O", 0.9322, 0.0955, 0.3885], ["O", 0.9335, 0.1706, 0.5497], ["O", 0.4036, 0.6464, 0.2654], ["Al", 0.5324, 0.2054, 0.3191], ["O", 0.6824, 0.3592, 0.3059], ["O", 0.3593, 0.9854, 0.1973], ["O", 0.7601, 0.4444, 0.8121], ["O", 0.1757, 0.8341, 0.6669], ["O", 0.757, 0.6213, 0.5657], ["Si", 0.6871, 0.0959, 0.4981], ["Si", 0.4919, 0.4319, 0.3646], ["Al", 0.1898, 0.0618, 0.4865], ["Si", 0.759, 0.7724, 0.3029], ["O", 0.152, 0.0657, 0.6734], ["Si", 0.2264, 0.1826, 0.6328], ["O", 0.5095, 0.0707, 0.6003], ["Si", 0.0349, 0.9802, 0.2613], ["Al", 0.401, 0.3366, 0.7077], ["O", 0.0407, 0.749, 0.5646], ["O", 0.5295, 0.1117, 0.3664], ["O", 0.9274, 0.9263, 0.5625], ["O", 0.0575, 0.962, 0.4509], ["Si", 0.4135, 0.5034, 0.7913], ["O", 0.5394, 0.8759, 0.7361], ["Al", 0.5921, 0.3438, 0.8086], ["O", 0.329, 0.221, 0.4702], ["O", 0.502, 0.8388, 0.6102], ["O", 0.5227, 0.4549, 0.8059], ["O", 0.5857, 0.2928, 0.4274], ["O", 0.8033, 0.8725, 0.437], ["Si", 0.4498, 0.5586, 0.5385], ["O", 0.771, 0.6345, 0.2992], ["Si", 0.8361, 0.2167, 0.5775], ["Al", 0.2568, 0.2427, 0.3111], ["O", 0.5578, 0.5369, 0.9082], ["O", 0.5628, 0.455, 0.7206], ["H", 0.032, 0.1309, 0.2118], ["H", 0.2748, 0.9563, 0.2132], ["H", 0.6597, 0.2308, 0.207], ["H", 0.0098, 0.8113, 0.2149], ["H", 0.3567, 0.7332, 0.8231], ["H", 0.9363, 0.7796, 0.8416], ["H", 0.5104, 0.255, 0.8905], ["H", 0.5494, 0.6097, 0.921]]}, "definitions": "The barrier for holes is the channel's valence edge less the insulator's, and that for electrons is the insulator's conduction edge less the channel's. By our own rule, the glass's valence edge passes over one filled level for every 20 anions, which in oxides usually puts it 0.2 to 0.7 eV under the highest, and with nitrogen can put it further. Its conduction edge passes over up to as many empty levels that are spread over fewer than ten atoms.", "run_times": ["r²SCAN and HSE06 on the channel in our DFT code, 2 runs (3 to 12 atoms): 24 to 45 s each on 16 vCPUs (AMD EPYC, Intel Xeon).", "melt, quench and vibrations of the glass with PET-MAD, 6 runs (112 atoms): 2,626 to 3,510 s each on 4 vCPUs (AMD EPYC).", "r²SCAN relaxation of the glass in our DFT code, 6 runs (112 atoms): 91 to 248 s each on 16 vCPUs (AMD EPYC, Intel Xeon).", "levels of the glass in our DFT code, once with HSE06 and twice with dielectric-dependent PBE0, 6 runs (112 atoms): 170 to 353 s each on 16 vCPUs (AMD EPYC, Intel Xeon).", "melt and quench of the film with PET-MAD, 16 runs (152 atoms): 1,633 to 2,027 s each on 4 vCPUs (AMD EPYC).", "relaxation of the sheet on the film with PET-MAD and D3, 16 runs (188 atoms): 187 to 802 s each on 4 vCPUs (AMD EPYC, Intel Xeon).", "r²SCAN+rVV10 relaxation of the stack in our DFT code, 16 runs (188 atoms): 64 to 262 s each on 16 vCPUs (AMD EPYC, Intel Xeon)."]}